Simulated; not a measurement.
{"formula": "HgMn3Cl8", "space_group": "R-3m", "property": "one free layer's structure and bands, and the energy to peel it off the crystal", "method": {"name": "r²SCAN+U+rVV10 (U = 1.7 eV on Mn), with HSE06 for the gap that is marked so", "program": "dft", "known_error": "Layers with moments or a Hubbard U are all but untested against measurement, and in our tests of r²SCAN+rVV10 on others its exfoliation energies lay within the wide scatter of measurements for three crystals and 35% under the one measurement for a fourth, the gaps of 11 monolayers were on average a fifth narrower than tunnelling spectra give on a substrate (which itself narrows them), and the ionisation energies of three dichalcogenides were within 0.15 eV of the usual values on a substrate, so that with the narrow gaps their affinities came out 0.4 to 0.6 eV too large, while wide-gap BN's ionisation energy was 1.5 eV too small. Those tests were all without HSE06."}, "notes": ["The layer's gap and levels depend on the Hubbard U, and on the program: in our tests on three such layers, two programs' gaps differed by 0.03 to 0.5 eV.", "The layer's other figures leave out spin–orbit coupling.", "The free layer keeps the order of spins that it has within the crystal, though the crystal as a whole is antiferromagnetic, and no other was tried.", "The shortest contact between the crystal's layers is Cl–Cl.", "The layer was relaxed with about 14 Å of vacuum between its images, keeping its symmetry, and wasn't tested for distortions or unstable vibrations. Its cell is converged to about 0.3% by its stress, with any steps made between relaxations in fixed cells.", "The space group and the ground state are the bulk crystal's, as are the sizes of the errors in the later notes, though their warnings about the method hold for the layer too.", "The remaining notes are on the crystal's structure and ground state.", "In our tests on five chlorides and bromides, the gap in r²SCAN with a U was up to 1.5 eV too narrow.", "r²SCAN+U+rVV10 can choose the wrong magnetic order, or give one to a crystal that really has none."], "caution": "Some of these results are doubtful; see the notes after them.", "structure": {"free_layer": {"layer_group_in_its_standard_setting": "p-3m1", "cell": {"a": 7.482, "b": 7.482, "gamma": 120.0}, "columns": ["element", "x", "y", "height_Å", "moment_within_its_sphere_μB"], "atoms": [["Hg", 0.0, 0.0, 0.0, 0.01], ["Mn", 0.0, 0.5, 0.0, 4.51], ["Mn", 0.5, 0.0, 0.0, 4.51], ["Mn", 0.5, 0.5, 0.0, 4.51], ["Cl", 0.1739, 0.3477, -1.427, 0.05], ["Cl", 0.1739, 0.8261, -1.427, 0.05], ["Cl", 0.6523, 0.8261, -1.427, 0.05], ["Cl", 0.6667, 0.3333, -1.383, 0.08], ["Cl", 0.3333, 0.6667, 1.383, 0.08], ["Cl", 0.3477, 0.1739, 1.427, 0.05], ["Cl", 0.8261, 0.1739, 1.427, 0.05], ["Cl", 0.8261, 0.6523, 1.427, 0.05]], "relaxed_in": "r²SCAN+U+rVV10 (U = 1.7 eV on Mn)"}, "bulk_crystal": {"cell": {"a": 7.497, "c": 17.432}, "sites": [["Hg", "3a", 0, 0, 0], ["Mn", "9e", 0.5, 0, 0], ["Cl", "6c", 0, 0, 0.2538], ["Cl", "18h", 0.1595, 0.8405, 0.5855]], "relaxed_in": "r²SCAN+U+rVV10 (U = 1.7 eV on Mn)", "starting_structure": "a calculated one from the Alexandria database"}}, "values": {"exfoliation_energy_meV_per_Å2": 12.4, "exfoliation_energy_meV_per_atom": 50, "layer_band_gap_eV": 2.6, "layer_gap_is_direct": true, "layer_least_direct_gap_within_one_spin_eV": 2.8, "layer_valence_top_at": "Γ", "layer_conduction_bottom_at": "Γ", "layer_band_gap_hse06_eV": 3.44, "layer_band_gap_with_spin_orbit_eV": 2.6, "layer_ionisation_energy_eV": 7.41, "layer_electron_affinity_eV": 4.81, "layer_magnetic_order": "ferromagnetic", "layer_net_moment_μB_per_formula_unit": 15.0, "layer_thickness_between_outermost_nuclei_Å": 2.85, "layer_strain_when_freed_percent": -0.2, "layer_spacing_in_the_crystal_Å": 5.81, "shortest_contact_between_layers_Å": 3.63}, "ground_state": {"method": "r²SCAN+U+rVV10", "program": "dft", "energy_above_hull_meV_per_atom": 15, "magnetic_order": "antiferromagnetic", "kind_of_order_is_decided_in_this_method": false}, "notes_on_the_results": {"notes": ["The edges of the layer's gap belong to opposite spins.", "Where the edges lie is less sure than the gap, since other valleys may come close.", "In HSE06, by the DFT code, at the same positions and without spin–orbit coupling, the layer's gap is 3.44 eV. The crystal's gap in HSE06 is 3.26 eV.", "In the DFT code's r²SCAN+U+rVV10, the layer's gap is 2.60 eV with spin–orbit coupling and 2.60 eV without. The run with the coupling was started with the spins along the layer's normal.", "The remaining notes are on the crystal's structure and ground state.", "The crystal's relaxation began in space group C2/m with 12 atoms in the primitive cell, and ended within 0.03 Å of the higher symmetry of space group R-3m.", "The magnetic order is undecided, since the lowest states are too close to rank with confidence.", "The gap depends on the order: in r²SCAN+U+rVV10 and on the same k-points, another state, with a net moment of 15.0 μB per formula unit, has a gap that is 0.09 eV narrower."]}, "run_times": {"this_property": ["r²SCAN+U+rVV10 single point, 6 runs (24 atoms, 3×3×3 k-mesh, spin-polarised): 8 to 47 s each on 16 vCPUs, summing to 2.5 min.", "r²SCAN+U+rVV10 single point, 2 runs (12 atoms, 9 k-points, spin-polarised, cell with vacuum): 30 to 31 s each on 4 vCPUs (Intel Xeon).", "r²SCAN+U+rVV10 relaxation in a fixed cell, 3 runs (12 atoms, 9 k-points, spin-polarised, cell with vacuum): from 9 s to 13 s (both of those: 4 steps) on 16 vCPUs, summing to 34 s.", "r²SCAN+U+rVV10 single point with band energies, 5 runs (12 atoms, 9 k-points, spin-polarised, cell with vacuum): from 8 s (bands at 6 k-points) to 27 s (bands at 15 k-points) on 16 vCPUs, summing to 94 s.", "HSE06 single point, 2 runs (spin-polarised): 28 s (12 atoms, 9 k-points, cell with vacuum) and 45 s (24 atoms, 16 k-points) on 16 vCPUs (Intel Xeon).", "r²SCAN+U+rVV10+SOC single point with band energies (12 atoms, 9 k-points, bands at 8 k-points, cell with vacuum): 36 s on 16 vCPUs (Intel Xeon).", "Together these used 1.8 vCPU-hours."]}}